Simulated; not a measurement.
{"guest": "Al", "face": "Al₃Ta(110)", "about": "Al in place of Ta, from the face inwards. That bears on whether it gathers at the face of a growing film of Al3Ta, or is buried in it. The face was cut from the crystal with a = 3.85, c = 8.55 Å, with Al outermost.", "method": "Plane-wave PAW DFT in VASP 6.6.1, with its usual datasets at 450 eV. rev-vdW-DF2 made the structures, from the proposals of the learned potential PET-MAD. RPBE, BEEF-vdW and r²SCAN+rVV10 are single points on those, with all lengths scaled to each one's own lattice. The face is an ideal one, in a small cell with no other defect, and energies are electronic unless they say otherwise. The slab is Al42Ta12, 10.8 Å thick with its lowest 18 atoms held, in a cell of 0.70 nm² by 24.4 Å. Its k-mesh is 3×3 for structures and 4×4 shifted for energies, which are extrapolated from a Gaussian smearing of 0.2 eV, and have a dipole correction. The slab's runs have no spin, and each state was tested for a magnet from one start in rev-vdW-DF2. Against rev-vdW-DF2's, lengths are +0.9% in RPBE, +0.2% in BEEF-vdW, -0.5% in r²SCAN+rVV10. The guest is counted from solid Al, and the atom that it replaces from solid Ta, which needn't be in equilibrium with this compound.", "search": "One Ta atom was replaced in each of 2 of its planes. At each site, PET-MAD relaxed 32 starts up to 1.5 Å off the site, and DFT the lowest one or two that stayed within 2.4 Å of it and left the other atoms on theirs. Any structure in which whole planes of the film had slid was set aside, even if lower, since these values are for the unfaulted film. The guest may be lower between the atoms, on top of the face, or where a neighbour has filled the site, none of which is sought here, and nor is any barrier.", "known_errors": ["Our check against measurements, mostly quoted ones, had only lone atoms in pure metals, with no halogen and only two on a lattice site. It added the interstitials' zero-point energies. For the deepest H's energy against the enthalpy of solution in the bulk, in 14 cases (H), rev-vdW-DF2 was off by a mean 0.11 eV (24% of their mean size), and by 21% in the changes between them, which met our mark. The first figure is 42% in RPBE, 52% in BEEF-vdW and 23% in r²SCAN+rVV10. For the face's state against the deepest, beside the enthalpy of segregation, in 15 cases (C, S, Si and H), rev-vdW-DF2 was off by a mean 0.29 eV (23% of their mean size), and by 56% in the changes between them, which missed our mark. The first figure is 25% in RPBE, 25% in BEEF-vdW and 30% in r²SCAN+rVV10. Those on a lattice site were off by 0.70 eV (50%) and 0.75 eV (79%), against measurements that we had marked beforehand as weak.", "In random samples, the differences between a case's states and tops moved by a mean 0.01 eV (1% of their mean size) and at most 0.10 eV, in 174 cases, with two more k-points each way in rev-vdW-DF2. Lone atoms' formation energies then moved by a mean 0.01 eV (1% of their mean size) and at most 0.14 eV, in 171 cases. The Bader charges' grid wasn't tested.", "Our DFT code, a second code with its own datasets, differed on the energies between states and tops by a mean 0.02 eV (1% of their mean size) and at most 0.14 eV, in 122 cases, and in r²SCAN+rVV10 by a mean 0.02 eV (1% of their mean size) and at most 0.15 eV, in 122 cases. It didn't repeat the formation energies.", "On lattice sites, a larger slab moved those differences in rev-vdW-DF2 by a mean 0.11 eV (13% of their mean size) and at most 0.53 eV, in 18 cases, and the formation energies by a mean 0.09 eV (5% of their mean size) and at most 0.59 eV, in 20 cases.", "Between the atoms, a larger slab moved those differences in rev-vdW-DF2 by a mean 0.08 eV (4% of their mean size) and at most 0.37 eV, in 9 cases, and the formation energies by a mean 0.05 eV (4% of their mean size) and at most 0.20 eV, in 9 cases.", "With three times the starts, on the same potential, 1 of 119 states and 1 of 15 tops were new or over 0.05 eV lower."], "sites": [{"site_under_the_outermost_atoms_Å": 1.3, "the_guest_lies": "in the site", "formation_energy_eV": {"rev-vdW-DF2": 1.33, "RPBE": 1.41, "BEEF-vdW": 1.45, "r²SCAN+rVV10": 1.68, "range": "0.35 eV, 24% of their mean size", "signs": "agree"}, "energy_over_that_at_4.0_Å_eV": {"rev-vdW-DF2": -0.55, "RPBE": -0.46, "BEEF-vdW": -0.53, "r²SCAN+rVV10": -0.62, "range": "0.16 eV, 30% of their mean size", "signs": "agree"}, "in_rev-vdW-DF2": {"move_off_the_site_Å": 0.55, "height_over_the_clean_face's_outermost_atoms_Å": -0.71, "nearest_neighbours_Å": {"Al": [2.73, 2.73, 2.78, 2.78, 2.78, 2.78, 3.11, 3.16, 3.16, 3.16, 3.16]}, "bader_charge_e": 0.04, "largest_move_of_a_film_atom_Å": 0.21, "it_and_its_neighbours_Å": "Al 0.00 0.00 -0.71; Al 0.00 2.70 -1.10; Al 0.00 -2.70 -1.10; Al -2.25 -1.37 0.17; Al -2.25 1.37 0.17; Al 2.25 1.37 0.17; Al 2.25 -1.37 0.17; Al 0.00 0.00 -3.82; Al -2.11 1.38 -2.61; Al -2.11 -1.38 -2.61; Al 2.12 1.38 -2.61; Al 2.12 -1.38 -2.61"}}, {"site_under_the_outermost_atoms_Å": 4.0, "the_guest_lies": "in the site", "formation_energy_eV": {"rev-vdW-DF2": 1.89, "RPBE": 1.88, "BEEF-vdW": 1.98, "r²SCAN+rVV10": 2.29, "range": "0.41 eV, 20% of their mean size", "signs": "agree"}, "in_rev-vdW-DF2": {"move_off_the_site_Å": 0.7, "height_over_the_clean_face's_outermost_atoms_Å": -3.27, "nearest_neighbours_Å": {"Al": [2.7, 2.71, 2.71, 2.71, 2.74, 2.79, 2.79, 3.27, 3.27, 3.27, 3.27]}, "bader_charge_e": -0.12, "largest_move_of_a_film_atom_Å": 0.52, "it_and_its_neighbours_Å": "Al 0.00 0.00 -3.27; Al 2.20 1.40 -2.57; Al -2.20 1.40 -2.57; Al 2.20 -1.40 -2.57; Al -2.20 -1.40 -2.57; Al 0.00 0.00 -0.53; Al 0.00 2.70 -3.97; Al 0.00 -2.70 -3.97; Al 2.12 -1.38 -5.34; Al 2.12 1.38 -5.34; Al -2.12 -1.38 -5.34; Al -2.12 1.38 -5.34"}}], "run_times": ["a search with the learned potential PET-MAD, 3 runs (54 atoms): 43 to 52 s each on 16 vCPUs (AMD EPYC).", "rev-vdW-DF2 single point on a slab in our DFT code, 3 runs (54 atoms): 26 to 28 s each on 16 vCPUs (Intel Xeon).", "r²SCAN+rVV10 single point on a slab in our DFT code, 3 runs (54 atoms): 77 to 106 s each on 16 vCPUs (Intel Xeon)."]}